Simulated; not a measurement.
{"formula": "KCeCuCl6", "space_group": "C2/c", "property": "electric field gradients and quadrupole couplings", "method": {"name": "r²SCAN+rVV10", "program": "dft", "known_error": "In our tests on 74 crystals, none a known magnet or with a U, 83 quadrupole couplings lay typically 10% from the measured ones, but small ones can be far off, and in four salts with nearly degenerate d orbitals Fe's Mössbauer splittings were mostly 1.6 to 3 times too large."}, "notes": ["The gradients are for atoms at rest. Vzz is the tensor's principal value of largest size. A coupling is the size of eQVzz/h, for the isotope's tabulated quadrupole moment Q (Stone, IAEA, INDC(NDS)-0833, 2021). A site's number counts its element's sites in the structure's order.", "Spin–orbit coupling is left out, which can move the gradients at and beside Ce. In our tests it moved some heavy elements' by next to nothing, and Bi's in Bi₂Se₃ by over half.", "The remaining notes are on the crystal's structure and ground state.", "r²SCAN leaves the 4f electron of trivalent Ce at the Fermi level, which can make an insulator a metal. A partly filled 4f shell has several states in r²SCAN, and a calculation can end in one that is up to 0.1 eV per atom above the lowest. r²SCAN binds monovalent Cu in halides too weakly against divalent Cu and the metal, by 0.3 to 0.5 eV for each Cu atom in our tests against measurement. So it makes the real CuCl, CuBr and CuI unstable, and halides with less Cu too stable.", "Without a U, r²SCAN+rVV10 can turn an insulating oxide or halide with moments into a metal.", "r²SCAN+rVV10 can give a metal moments that are too large, or that the real one lacks, and can choose the wrong order."], "caution": "Some of these results are doubtful; see the notes after them.", "structure": {"cell": {"a": 6.933, "b": 11.196, "c": 13.445, "beta": 93.9}, "sites": [["K", "4a", 0, 0, 0], ["Ce", "4e", 0, 0.3367, 0.25], ["Cu", "4e", 0, 0.6778, 0.25], ["Cl", "8f", 0.1268, 0.4705, 0.8616], ["Cl", "8f", 0.1668, 0.1755, 0.8491], ["Cl", "8f", 0.1916, 0.1868, 0.3723]], "relaxed_in": "r²SCAN+rVV10", "starting_structure": "a calculated one from the Alexandria database"}, "values": {"sites": {"K": {"Vzz_1e21_V_per_m2": -0.8, "asymmetry": 0.25, "isotope": "39K", "quadrupole_coupling_size_MHz": 1.16, "highest_NQR_line_MHz": 0.587}, "Ce": {"Vzz_1e21_V_per_m2": null}, "Cu": {"Vzz_1e21_V_per_m2": -11.3, "asymmetry": 0.02, "Vzz_axis": "at 85° to its shortest bond (to Cl)", "isotope": "63Cu", "quadrupole_coupling_size_MHz": 60.2, "highest_NQR_line_MHz": 30.1}, "Cl1": {"Vzz_1e21_V_per_m2": 7.71, "asymmetry": 0.59, "isotope": "35Cl", "quadrupole_coupling_size_MHz": 15.2, "highest_NQR_line_MHz": 8.05}, "Cl2": {"Vzz_1e21_V_per_m2": 7.72, "asymmetry": 0.91, "isotope": "35Cl", "quadrupole_coupling_size_MHz": 15.3, "highest_NQR_line_MHz": 8.62}, "Cl3": {"Vzz_1e21_V_per_m2": -2.59, "asymmetry": 0.41, "isotope": "35Cl", "quadrupole_coupling_size_MHz": 5.12, "highest_NQR_line_MHz": 2.63}}}, "ground_state": {"method": "r²SCAN+rVV10", "program": "dft", "energy_above_hull_meV_per_atom": 78, "magnetic_order": "ferrimagnetic", "kind_of_order_is_decided_in_this_method": false}, "notes_on_the_results": {"notes": ["In 10²¹ V/m², Vzz comes out as +5.19 (asymmetry 0.49) at Ce. That isn't given as a value, since the f shell may be partly filled, and this calculation can't be relied on for which of its orbitals are filled.", "By Löwdin's projections, Cu's d orbitals hold 9.53 electrons, and dxy + dx²−y² − (dxz + dyz)/2 − dz² is −0.42, with z along the axis of Vzz. These counts move charge from anions to cations, so they compare only between sites with like neighbours, and to about 0.03 electron. A positive imbalance makes Vzz more positive, but uneven p orbitals, which aren't counted, often outweigh it.", "At K, Cl1, Cl2 and Cl3, a coarser mesh of k-points may change the gradient by up to a quarter, or by 0.04 × 10²¹ V/m² where it is small.", "The gradients are those of the magnetic state, whose order, uneven filling of the orbitals or slight distortion can give a site a gradient or an asymmetry that the structure's symmetry forbids. Where it makes a site's atoms differ, the largest is given. Vzz runs from −0.80 to −0.77 at K and from −2.59 to −2.48 at Cl3. An NQR line leaves out the hyperfine field of that order, which would split it.", "Where the asymmetry is near 1, Vzz's sign and axis say little.", "The remaining notes are on the crystal's structure and ground state.", "The crystal's relaxation began in space group P-31c with 18 atoms in the primitive cell, and didn't keep that symmetry.", "The ground state's Fermi level lies less than 0.1 eV above a gap of about 0.8 eV, with 2 electrons between them for every 18 atoms, and less than 0.1 eV below a gap of about 0.9 eV, with 2 holes between them for every 18 atoms."]}, "run_times": {"this_property": ["r²SCAN+rVV10 single point with electric field gradients (36 atoms, 112 k-points, spin-polarised): 61 min on 16 vCPUs (Intel Xeon).", "r²SCAN+rVV10 single point with electric field gradients (36 atoms, 63 k-points, spin-polarised): 31 min on 32 vCPUs (Intel Xeon).", "r²SCAN+rVV10 single point, with its SCF unconverged (36 atoms, 128 k-points, spin-polarised): 44 min on 16 vCPUs (Intel Xeon).", "r²SCAN+rVV10 single point (36 atoms, 128 k-points, spin-polarised): 55 min on 32 vCPUs (Intel Xeon).", "Together these used 74 vCPU-hours."]}}